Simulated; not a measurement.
{"formula": "CaLa3S4", "space_group": "Pm-3m", "property": "Bader charges", "method": {"name": "r²SCAN+rVV10, with Bader's analysis of the density", "program": "our DFT code", "known_error": "In our tests on over 100 crystals, our DFT code's and VASP's mean charges of an element differed by 0.01 e in the median, and by about 0.3 e at most, in perchlorates, where our DFT code's match a calculation with all the electrons."}, "notes": ["A Bader charge is not an oxidation state: in a salt it's usually smaller, and in an alloy it also counts how the atoms share the space.", "Our own script averages the atoms' charges, and gives any maximum of the density on a bond between two like atoms of a non-metal or metalloid to those atoms.", "Electrons between the atoms, as in an electride, count as an atom's unless the density has a maximum there."], "structure": {"cell": {"a": 5.831}, "sites": [["Ca", "1a", 0, 0, 0], ["La", "3c", 0, 0.5, 0.5], ["S", "1b", 0.5, 0.5, 0.5], ["S", "3d", 0.5, 0, 0]], "relaxed_in": "r²SCAN+rVV10", "starting_structure": "a calculated one from the Alexandria database"}, "values": {"mean_charges_e": {"Ca": 1.46, "La": 1.6, "S": -1.57}, "mean_basin_volumes_Å3": {"Ca": 14.1, "La": 22.3, "S": 29.3}}, "ground_state": {"method": "r²SCAN+rVV10", "program": "our DFT code", "energy_above_hull_meV_per_atom": 38, "magnetic_order": "none"}, "run_times": {"this_property": ["Our DFT code, r²SCAN+rVV10 single point with Bader charges (8 atoms, 500 k-points): 27 s on 4 vCPUs (Intel Xeon)."]}}